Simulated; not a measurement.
{"formula": "La4Mg", "space_group": "I4/m", "property": "optical response and colour of a metal", "method": {"name": "r²SCAN", "program": "dft", "known_error": "In our tests on 21 metals, its reflectance near 633 nm missed the measured one by 4 percentage points in the median, but by 19 to 28 in copper, TiN and AuAl₂, and in an earlier test by 38 in VN."}, "notes": ["The spectrum is that of independent particles, without local fields or spin–orbit coupling. The free electrons' damping isn't calculated, but taken as 0.1 eV. The transitions between bands are smeared by 0.1 eV, and their lifetimes, which would smooth peaks and dips, are left out.", "A reflectance is a flat surface's at normal incidence, and the colour is that of its mirror reflection in daylight. They and ε are means over polarisations. The film is free-standing and has that mean ε, and the sunlight is AM1.5G. The sphere is far smaller than the wavelength, and a value for a range is a mean over photon energy.", "r²SCAN misplaces the f levels of La, so the transitions from or to them are unreliable.", "The lowest plasmon is taken as the first energy at which ε₁ rises through zero with an ε₂ under 2, or under 5 if that zero is sharp. The strongest peak of energy loss can lie far higher. Over 8 eV ε₁ often grazes zero, so the plasmon can be many eV wide, and another zero could have counted. Its energy hasn't been tested against measurement."], "caution": "The crystal's structure or ground state is in some doubt; see the notes after the results.", "structure": {"cell": {"a": 8.193, "c": 5.09}, "sites": [["La", "8h", 0.1963, 0.3874, 0], ["Mg", "2a", 0, 0, 0]], "relaxed_in": "r²SCAN", "starting_structure": "a calculated one from the Alexandria database"}, "values": {"unscreened_plasma_energy_of_free_electrons_eV": 3.46, "least_unscreened_plasma_energy_over_polarisations_eV": 3.3, "polarisation_of_plasmon_and_onset": "along c", "lowest_plasmon_eV": 9.98, "interband_onset_eV": null, "reflectance_percent": {"450 nm": 69, "550 nm": 73, "633 nm": 74, "650 nm": 74}, "permittivity_at_633_nm": {"ε1": -18, "ε2": 21}, "interband_ε2": {"0.5 eV": 110, "0.75 eV": 82, "1 eV": 55, "1.25 eV": 43, "1.5 eV": 34, "2 eV": 19, "3 eV": 8.2, "5 eV": 2.9}, "plasmonic_quality_−ε1/ε2_at_633_nm": 0.88, "colour_CIELAB": {"L*": 88, "a*": -1, "b*": 3, "C*": 3}, "sunlight_absorbed_by_an_opaque_piece_percent": 27, "daylight_through_a_10_nm_film_percent": 22, "width_of_hyperbolic_range_eV": 0.0, "absorption_of_a_small_sphere_in_water_um2_per_um3": {"400 to 700 nm": 16, "700 to 1350 nm": 3.2}, "mean_interband_ε2_from_800_to_2500_nm": 62}, "ground_state": {"method": "r²SCAN", "program": "dft", "energy_above_hull_meV_per_atom": 38, "magnetic_order": "none"}, "notes_on_the_results": {"notes": ["The free electrons' plasma energy is 3.46 eV (3.3 across c and 3.8 along c). The plasmon is given for light polarised along c, where the crystal conducts best. With the transitions between bands, the lowest plasmon lies at 9.98 eV, where that polarisation's ε₁ rises through zero and ε₂, with the free electrons' part, is 0.34.", "For light polarised along c, the ε₂ of the transitions between bands is already over 1 at 0.3 eV, the lowest energy that is looked at, so no onset is given. A clear window, in which it stays under 1 just above the plasmon, is looked for only where the plasmon lies under 5 eV.", "At 633 nm, depending on the polarisation, it reflects 75% across c and 72% along c, a contrast of 3 points.", "The absorption of a small sphere of it in water has no strong, clear peak between 0.5 and 5 eV, but rises to 185 μm² per μm³ by 5 eV. The sphere's plasmon needs ε₁ near −3.5 and a small ε₂.", "The remaining notes are on the crystal's structure and ground state.", "The crystal lies 38 meV per atom above another structure of this formula, one from the Materials Project in space group I4/mmm."]}, "run_times": {"this_property": ["r²SCAN single point with independent-particle optics (5 atoms, 360 k-points, 122 bands, k·p interpolation between the k-points): 76 s on 4 vCPUs (Intel Xeon)."]}}